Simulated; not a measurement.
{"formula": "Ta2VTe6", "space_group": "C2/m", "property": "relaxed structure and formation energy", "method": {"name": "r²SCAN+rVV10", "program": "dft", "known_error": "On layered crystals in our tests, it missed measured formation enthalpies by 0.08 eV per atom and volumes by 1.9% on average. Its competing phases and elements may have used any of our builds. Put on one zero, their energies agreed within 0.13 meV per atom in nine of ten, but about one magnetic run in fifty ended in another state."}, "notes": ["A learned potential took the relaxation's first steps, and DFT finished it. No distortion of lower symmetry was looked for, except any that an order of spins or orbitals brings, so the crystal may be unstable against one.", "The values with spin–orbit coupling rest on a further run, with no atom moved and the spins started along c. All the others leave it out.", "The hull is built from a list of measured and predicted phases of these elements, in the same method. Most of those were relaxed by a learned potential and then loosely by DFT, which in a few left the potential's cell as it was.", "In our tests the cohesive energies of 22 transition metals missed by 0.4 eV per atom on average, and a compound carries its elements' errors in proportion.", "The states at the Fermi level are averaged over about 0.1 eV.", "A label such as Te1 counts that element's sites, in the structure's order.", "The formation energy is relative to bcc Ta, bcc V and trigonal Te.", "Our list of phases has no other structure of this formula, so none was compared.", "r²SCAN+rVV10 can give a metal moments that are too large, or that the real one lacks, and can choose the wrong order."], "caution": "Some of these results are doubtful; see the notes after them.", "structure": {"cell": {"a": 17.636, "b": 3.711, "c": 8.206, "beta": 110.09}, "sites": [["Ta", "4i", 0.3494, 0, 0.6914], ["V", "2a", 0, 0, 0], ["Te", "4i", 0.1653, 0, 0.0711], ["Te", "4i", 0.173, 0, 0.5776], ["Te", "4i", 0.4928, 0, 0.25]], "relaxed_in": "r²SCAN+rVV10", "before_relaxation": {"source": "a calculated one from the Alexandria database", "space_group": "C2/m", "cell": {"a": 18.275, "b": 3.675, "c": 8.567, "beta": 114.37}, "sites": [["Ta", "4i", 0.3407, 0, 0.6787], ["V", "2a", 0, 0, 0], ["Te", "4i", 0.1624, 0, 0.0787], ["Te", "4i", 0.1702, 0, 0.5777], ["Te", "4i", 0.4975, 0, 0.237]]}}, "values": {"formation_energy_eV_per_atom": -0.435, "energy_above_hull_meV_per_atom": 32, "cohesive_energy_eV_per_atom": 4.51, "band_gap_eV": 0.0, "states_at_fermi_level_per_eV_per_atom": 0.26, "unenhanced_sommerfeld_coefficient_mJ_per_K2_per_mol_of_atoms": 0.61, "density_g_per_cm3": 7.76, "volume_Å3_per_atom": 28.02, "magnetic_order": "antiferromagnetic", "kind_of_order_is_decided_in_this_method": true, "net_moment_μB_per_formula_unit": 0.0, "formation_energy_with_spin_orbit_eV_per_atom": -0.434, "band_gap_with_spin_orbit_eV": 0.0, "states_at_fermi_level_with_spin_orbit_per_eV_per_atom": 0.27, "dimensions_of_bonding": 2, "is_polar": false, "nearest_neighbours_Å": {"Ta–Te": 2.66, "V–Te": 2.77}, "neighbours": {"Ta": "6 Te at 2.66 to 2.92 Å and 2 V at 3.51 Å [TaTe₆ octahedron, uneven bonds, angles 83 to 103°]", "V": "6 Te (2 at 2.77 and 4 at 2.80 Å) and 4 Ta at 3.51 Å [VTe₆ octahedron, angles 81 to 99°]", "Te1": "2 Ta at 2.77 Å and 1 V at 2.77 Å", "Te2": "3 Ta (2 at 2.81 and 1 at 2.92 Å)", "Te3": "1 Ta at 2.66 Å and 2 V at 2.80 Å"}, "shortest_distances_of_other_pairs_Å": {"Ta–Ta": 3.71, "V–V": 3.71}, "lowest_mixture_of_other_formulas": [{"formula": "TaTe2", "space_group": "C2/m", "share_of_atoms": 0.667, "formation_energy_eV_per_atom": -0.428, "structure_is_from": "the Materials Project"}, {"formula": "VTe2", "space_group": "Pa-3", "share_of_atoms": 0.333, "formation_energy_eV_per_atom": -0.547, "structure_is_by_analogy": true}], "energy_above_that_mixture_meV_per_atom": 32}, "notes_on_the_results": {"notes": ["Through its 6 Te, Ta shares edges with 4 Ta and 2 V. Through its 6 Te, V shares edges with 4 Ta and 2 V.", "The strongest bonds, judged by their lengths, form layers, and the shortest contact between those is Te–Te at 4.02 Å.", "In its magnetic order, a distortion shifts atoms by up to 0.01 Å, which is averaged out in the structure that is given.", "It has no gap, as the valence and conduction bands overlap, by at least 0.25 eV.", "With spin–orbit coupling it has no gap, as the valence and conduction bands overlap by at least 0.22 eV. Without it there is none, as they overlap by at least 0.25 eV. The two overlaps come from different k-points, so a change in them needn't all be the coupling's."]}, "run_times": {"relaxation_and_ground_state": ["The learned potential PET-OMat, first guess at the structure, which DFT may not use (9 atoms): 10 s on 4 vCPUs (AMD EPYC).", "r²SCAN+rVV10 single point (9 atoms, 40 k-points, spin-polarised): 19 s on 4 vCPUs (AMD EPYC).", "r²SCAN+rVV10 single point, 13 runs (light settings): from 8 s (9 atoms, 192 k-points) to 76 s (36 atoms, 60 k-points, spin-polarised) on 16 vCPUs, summing to 6.5 min.", "r²SCAN+rVV10 relaxation, 5 runs (spin-polarised): from 24 s (9 atoms, 160 k-points, 6 steps) to 2.1 min (18 atoms, 210 k-points, 6 steps) on 16 vCPUs (AMD EPYC), summing to 5.5 min.", "r²SCAN+rVV10 single point with band energies, 3 runs (18 atoms, 210 k-points, spin-polarised): from 72 s (bands at 15 k-points) to 2.1 min (bands at 301 k-points) on 16 vCPUs (AMD EPYC), summing to 4.9 min.", "r²SCAN+rVV10 single point with density of states (18 atoms, 48 k-points, 384-point k-mesh for the density of states, spin-polarised): 55 s on 16 vCPUs (AMD EPYC).", "r²SCAN+rVV10+SOC single point with density of states (18 atoms, 48 k-points, 384-point k-mesh for the density of states): 3.5 min on 16 vCPUs (AMD EPYC).", "r²SCAN+rVV10+SOC single point with band energies (18 atoms, 48 k-points, bands at 15 k-points): 1.7 min on 16 vCPUs (AMD EPYC).", "Together these used 6.2 vCPU-hours."]}}